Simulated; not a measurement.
{"formula": "KNaAmNbO5", "space_group": "P4/nmm", "property": "refractive index and optical absorption", "method": {"name": "r²SCAN by independent particles, moved to HSE06's gap, without excitons, local fields, phonons or spin–orbit coupling", "program": "dft", "known_error": "We have no test on magnets, and in our tests on 54 other crystals with direct gaps over 1.2 eV, it missed the refractive index measured below the gap by 3% on average."}, "notes": ["Spin–orbit coupling, which is left out, splits a partly filled f shell, and may change the gap and this spectrum markedly.", "The onsets share the error of HSE06's gap. We have no test on such magnets, and in our tests on four magnetic dioxides of actinides HSE06 missed the measured gap by 0.3 eV on average.", "The remaining notes are on the crystal's structure and ground state.", "Nearly all the compounds of Am from which the hull is built are copies of like elements' compounds, so a missing competing phase is likelier than usual.", "A partly filled 5f shell has several states in r²SCAN, and a calculation can end in one that is up to 0.1 eV per atom above the lowest, with another gap and another ranking of the magnetic orders. In our tests against measurement, r²SCAN bound trivalent americium too weakly, by about 0.8 eV for each Am atom, and tetravalent by 0.4. So it can make americium divalent where it really isn't.", "The ground state's moments on americium are the spins alone, without the orbital moments that spin–orbit coupling brings. In trivalent americium, the usual kind, the orbital moment cancels the spin, so americium may really have no moment.", "r²SCAN puts the filled 5f levels of americium too high and the empty ones too low, so the real gap may be much wider than r²SCAN's, as it was by 1.5 to 2 eV in our tests of three dioxides.", "With spin–orbit coupling a gap in r²SCAN is usually too narrow, so it needn't be nearer the real one than the gap without.", "r²SCAN can choose the wrong magnetic order, or give one to a crystal that really has none."], "caution": "Some of these results are doubtful; see the notes after them.", "structure": {"origin_choice": 2, "cell": {"a": 5.707, "c": 8.228}, "sites": [["K", "2a", 0.75, 0.25, 0], ["Na", "2c", 0.25, 0.25, 0.2424], ["Am", "2b", 0.75, 0.25, 0.5], ["Nb", "2c", 0.25, 0.25, 0.7426], ["O", "2c", 0.25, 0.25, 0.9662], ["O", "8j", 0.019, 0.019, 0.671]], "relaxed_in": "r²SCAN", "starting_structure": "a guess, made by putting other elements into another crystal's structure, with its cell estimated from like compounds, by learned potentials and a fit to DFT's volumes"}, "values": {"refractive_index_at_long_wavelengths": 1.85, "electronic_permittivity": 3.42, "refractive_index_at_589_nm": 1.88, "refractive_index_at_589_nm_by_polarisation": {"across c": 1.89, "along c": 1.86}, "birefringence_at_long_wavelengths": 0.023, "birefringence_at_589_nm": 0.029, "abbe_number": 43, "onset_of_direct_absorption_at_1_per_μm_eV": 3.75, "onset_above_band_gap_eV": 0.11, "onset_of_direct_absorption_at_10_per_μm_eV": 5.2, "direct_absorption_at_589_nm_per_μm": 0, "efficiency_of_an_ideal_solar_cell_0.5_μm_thick_by_direct_absorption_percent": 0.3}, "ground_state": {"method": "r²SCAN", "program": "dft", "energy_above_hull_meV_per_atom": 0, "magnetic_order": "antiferromagnetic"}, "notes_on_the_results": {"notes": ["Every transition is moved up by 2.65 eV, which makes the least direct gap 3.72 eV, as in HSE06. The band gap in HSE06 is 3.65 eV, and without phonons nothing is absorbed between the two.", "The transition across r²SCAN's least direct gap, at A, is forbidden or nearly so: its Kane energy 2|p|²/m is under 0.01 eV. No transition at that point up to 3.0 eV higher has a mean Kane energy of 1 eV.", "Some polarisation reaches 1 per μm at 3.75 eV, but from 3.99 to 4.88 eV none does, and only at 5.14 eV do they all. By axis, it is first reached at 3.75 eV across c and 5.14 eV along c. In between, the strongest absorption falls back to 0.00 per μm, at 4.22 eV.", "Up to 11 eV, the mean ε₂, smoothed by 0.1 eV, has 5 peaks, of which the lowest in energy and the most prominent are 1.4 at 5.4 eV, 1.2 at 6.3 eV, 4.6 at 9.2 eV and 4.9 at 10.8 eV.", "The shift exceeds the gap that it corrects, so the strength of the absorption near the edge is uncertain. Where that absorption is strong, the index is uncertain too, even at long wavelengths. In a magnet one shift for all transitions is crude, and those within an ion's own shell, which colour many such crystals, are missing. With Am, spin–orbit coupling could lower the edge by anything from almost nothing to about 1.2 eV, and no value from this spectrum is corrected for that. If p, d or f levels of Am form a band edge, spin–orbit coupling mixes them, which can brighten a weak or forbidden transition, though not one that parity forbids, and can shrink the spread between polarisations. r²SCAN misplaces the f levels of Am, so the transitions from or to them are unreliable.", "A weaker band lies below the main absorption, and the onset at 1 per μm may be either's."]}, "run_times": {"this_property": ["HSE06 single point with band energies, 2 runs (18 atoms, 32 k-points, bands at 1 k-point, spin-polarised): 85 to 93 s each on 16 vCPUs (AMD EPYC).", "PBEsol+U single point, 2 runs (18 atoms, 8 k-points, spin-polarised): 11 to 12 s each on 4 vCPUs (Intel Xeon).", "PBEsol+U search for the lowest filling of the orbitals (18 atoms, 8 k-points, spin-polarised, light settings): 24 s on 4 vCPUs (Intel Xeon).", "r²SCAN single point with independent-particle optics (18 atoms, 150 k-points, 91 empty bands, k·p interpolation between the k-points, spin-polarised): 22 min on 4 vCPUs (Intel Xeon).", "r²SCAN single point with independent-particle optics (18 atoms, 150 k-points, 1 k-point for the optics, 58 empty bands, spin-polarised): 32 s on 16 vCPUs (Intel Xeon).", "Together these used 2.5 vCPU-hours."]}}